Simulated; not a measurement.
{"formula": "MgMoO4·H2O", "space_group": "P-1", "property": "point defect", "of": {"defect": "interstitial Mg"}, "method": {"name": "HSE06 supercell at one k-point, with the atoms held where r²SCAN left them after a search in PBEsol, and corrected for its size", "program": "VASP 6.6.1, with our DFT code for the band gap and the permittivities, and pydefect 0.10.1 for the correction"}, "notes": ["Charges from +2 to −2 were calculated, in a supercell of 90 atoms whose images lie 9.8 Å apart. There, at one mean-value k-point, away from Γ, VASP relaxed 13 defect structures with PBEsol, and then, with r²SCAN, the best at each charge that the defect held. A relaxation stops, often at its first step in the second functional, once it is predicted to gain under 4 meV more in the first or 8 meV in the second, and that gain is counted. One that runs out of steps may have up to 50 meV left. The size correction (after Kumagai and Oba) uses a static permittivity of 5.4 to 7.4 by axis.", "A charge more negative than 0 would be unusual for this defect, and isn't counted.", "Each charge's spin was chosen at a k-point that splits degenerate levels, and in PBEsol unless another came close there, so a higher one may be the true one. Only its likeliest places were calculated, so a lower one may have been missed. Only the nearest neighbours are listed, so longer bonds may be left out.", "In such a compound of Mo, HSE06's gap may be too wide as well as too narrow, and the levels' depths err with it.", "The remaining notes are on the crystal's structure and ground state.", "In a wide-gap oxide of Ti, V, Nb, Ta, Mo or W, the gap in r²SCAN is typically 0 to 15% below the measured edge of absorption, by our tests."], "caution": "Some of these results are doubtful; see the notes after them.", "values": {"host_band_gap_eV": 5.69, "stable_charges": [2, 1, 0], "further_charges_may_be_stable": true, "transition_levels": [{"charges": "+2/+1", "above_valence_band_eV": 3.97, "below_conduction_band_eV": 1.72}, {"charges": "+1/0", "above_valence_band_eV": 4.61, "below_conduction_band_eV": 1.09}]}, "structure": {"cell": {"a": 5.656, "b": 5.832, "c": 6.889, "alpha": 100.8, "beta": 95.12, "gamma": 106.34}, "sites": [["Mg", "2i", 0.1405, 0.2092, 0.1937], ["Mo", "2i", 0.2449, 0.3787, 0.7489], ["O", "2i", 0.1202, 0.1386, 0.8758], ["O", "2i", 0.1428, 0.2687, 0.4944], ["O", "2i", 0.1425, 0.6342, 0.8303], ["O", "2i", 0.4085, 0.0295, 0.2173], ["O", "2i", 0.4243, 0.5292, 0.2066], ["H", "2i", 0.3691, 0.8525, 0.1895], ["H", "2i", 0.424, 0.9057, 0.8126]], "relaxed_in": "r²SCAN", "starting_structure": "a measured one from the Crystallography Open Database"}, "ground_state": {"method": "r²SCAN", "program": "our DFT code", "energy_above_hull_meV_per_atom": 0, "magnetic_order": "none"}, "notes_on_the_results": {"notes": ["VASP then ran HSE06 on four of the defect's structures and on the perfect cell, with the atoms held. Those are the states that were stable in r²SCAN or might become so, and the hybrid hasn't tested any other charge. The valence-band top is the perfect cell's highest level, moved by r²SCAN's step from its k-point to the true top, and the gap of 5.7 eV is HSE06's by our DFT code.", "The study in r²SCAN has these doubts. At a charge of −1, but for the move of the conduction-band bottom to HSE06's, electrons are bound hardly more deeply than in the perfect crystal, if at all, and may lie on the host. So that charge isn't counted. Whether a charge more negative than 0 is stable isn't known, since that turns on an energy that this method can't give. The hybrid ran only on its structures, so a level beside a charge of −1 isn't settled here either.", "As the Fermi level rises through the gap, the defect's charge seems to go from +2 to +1, then 0, then −1. (+2/+1) lies 3.97 eV above the valence-band top and 1.72 eV below the conduction-band bottom. (+1/0) lies 4.61 eV above the valence-band top and 1.09 eV below the conduction-band bottom. (0/−1) isn't settled, and came out 5.39 eV above the valence-band top and 0.31 eV below the conduction-band bottom.", "Counting from the valence-band top, the study from r²SCAN's energies, in the same gap, has (+2/+1) at 4.04 eV; (+1/0) at 4.75 eV; (0/−1) at 5.31 eV. Not all of that study's levels are settled.", "At a charge of +2, it has 5 O at 2.08 to 2.17 Å, and one H atom has moved 0.9 Å away from it. At a charge of +1, with one unpaired electron and 86% of the atoms' spin on one Mo, it has 5 O at 2.01 to 2.23 Å, and one H atom has moved 0.9 Å away from it. At a charge of 0, with two unpaired electrons and 86% of the atoms' spin on two Mo, it has 5 O at 1.96 to 2.27 Å and 1 H at 2.31 Å. At a charge of −1, with three unpaired electrons and 85% of the atoms' spin on three Mo, it has 5 O at 1.99 to 2.34 Å and 1 H at 2.32 Å.", "At a charge of −1, HSE06 leaves a force of 1.2 eV/Å, net of any in the perfect cell, on an atom, so that state might gain up to some tenths of an eV by relaxing.", "At a charge of −1 the defect has more electrons than its kind usually holds. The extra electrons may be trapped on the host's atoms beside it, and no run shows whether they would be lower if trapped far away."], "on_the_method": {"known_error": "This sort of defect wasn't checked systematically, but donors' levels deeper than 0.1 eV were 0.3 eV from measured ones on average, and anion vacancies' 0.5 eV."}}, "run_times": {"this_property": ["Our DFT code, r²SCAN single point (18 atoms, 48 k-points): 9 s on 4 vCPUs (AMD EPYC).", "Our DFT code, HSE06 single point with band energies (18 atoms, 30 k-points, bands at 4 k-points): 66 s on 16 vCPUs (AMD EPYC).", "Our DFT code, r²SCAN single point with band energies (18 atoms, 100 k-points, bands at 4 k-points): 9 s on 16 vCPUs (AMD EPYC).", "Our DFT code, r²SCAN DFPT Γ-point phonons, permittivity and Born charges with their ground state (18 atoms, 48 k-points, further k-points of its own for the field's response): 34 s on 16 vCPUs (AMD EPYC).", "pydefect, finite-size charge corrections, 17 runs: 2 to 3 s each on 4 vCPUs, summing to 38 s.", "Its runs, timed or not, include those on the perfect crystal, and the semilocal search for the defect's structures."]}}